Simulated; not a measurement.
{"material": "amorphous In₀.₇Ti₀.₃O₁N₀.₄₃ on 4H-SiC", "family": "amorphous insulators on GaN and silicon carbide", "design": {"channel": "4H-SiC", "host": "In", "guest": "Ti", "share": 0.3, "nitrogen": 0.3}, "what": "one cell of amorphous In₀.₇Ti₀.₃O₁N₀.₄₃", "formula": "In32Ti14N20O46", "method": "Quenched from the melt with the learned potential PET-MAD, which also gave the vibrations, and relaxed with its cell in r²SCAN (our DFT code). The gap with vibrations is from one snapshot, so its difference from the gap at rest is noisy. A gap is at Γ. It passes over one filled level for every 20 anions, and up to as many empty ones that are spread over fewer than ten atoms. The optical permittivity is from r²SCAN in VASP.", "check_against_measurements": {"summary": "Barriers for holes were compared with 18 photoemission values from three groups, mostly of simple oxides on GaN. A change of insulator within one group's values was 0.63 eV off, against 1.03 eV for predicting no change, but among the metal oxides alone it was hardly better than predicting no change. Barriers for electrons failed the same check (1.6 eV off, no better than no change), and oxynitrides, the interface's own dipole and the other properties are unchecked.", "properties": {"barrier for holes": {"bar": "missed, with an error in a change of 0.63 eV, where 0.5 was allowed and predicting no change gives 1.03", "least_change_taken_as_resolved": "0.65 eV"}}, "failed": {"barrier for electrons": "an error in a change of 1.63 eV, against a bar of 0.50 and 1.60 for predicting no change"}}, "caveats": ["By our own rule, a cell is partly crystallised if its cations' strongest Bragg peak is over half a perfect crystal's. Glassy ones have 0.15 to 0.4 of it, and some lie between.", "The hybrid's gaps of these glasses can miss those of real films by about 2 eV either way. Silica's is 9.9 eV against a measured 8.9 (Afanas'ev and Stesmans, 2000), and MgO's barriers on GaN are 2.3 eV for holes and 0.1 for electrons, against a measured 1.2 and 2.8 (Supardan and colleagues, 2019)."], "caution": "Some of these results are doubtful; see the notes after them.", "quench_ps": 15.0, "partly_crystallised": false, "density_g_cm3": 5.707, "optical_permittivity_zz": 5.432, "gap_ev": {"r2scan": 1.632, "hse06": 2.413, "dielectric_dependent_pbe0": 2.63, "dielectric_dependent_pbe0_with_vibrations": 2.452}, "cations": {"In": {"anions_around": 4.906, "median_bond_angstrom": 2.181}, "Ti": {"anions_around": 5.0, "median_bond_angstrom": 1.914}}, "largest_force_left_ev_angstrom": 0.055, "structure_from_learned_potential": {"lattice_angstrom": [[11.613, 0.0, 0.0], [0.0, 11.613, 0.0], [0.0, 0.0, 11.613]], "sites_fractional": [["N", 0.1954, 0.3734, 0.7047], ["O", 0.8322, 0.822, 0.4712], ["Ti", 0.2213, 0.2173, 0.6618], ["In", 0.2843, 0.4, 0.886], ["In", 0.4891, 0.2278, 0.708], ["O", 0.4173, 0.5301, 0.846], ["N", 0.9404, 0.8135, 0.2448], ["In", 0.192, 0.524, 0.5827], ["In", 0.433, 0.1386, 0.9618], ["O", 0.3649, 0.8693, 0.5466], ["In", 0.8512, 0.6437, 0.2324], ["O", 0.5169, 0.7532, 0.1104], ["Ti", 0.7928, 0.6316, 0.9494], ["In", 0.4416, 0.8599, 0.9695], ["In", 0.9277, 0.2234, 0.5743], ["In", 0.0618, 0.4149, 0.3633], ["Ti", 0.5206, 0.8538, 0.6438], ["O", 0.661, 0.5969, 0.8635], ["In", 0.4024, 0.324, 0.4363], ["O", 0.8968, 0.6472, 0.8304], ["O", 0.437, 0.3011, 0.8677], ["O", 0.5406, 0.0005, 0.5844], ["Ti", 0.5652, 0.4644, 0.8683], ["In", 0.04, 0.3488, 0.8026], ["O", 0.2477, 0.5977, 0.1733], ["O", 0.1867, 0.8301, 0.194], ["O", 0.8203, 0.4909, 0.363], ["In", 0.3207, 0.6849, 0.7859], ["O", 0.0917, 0.629, 0.9917], ["O", 0.3739, 0.604, 0.6016], ["O", 0.4288, 0.7313, 0.3392], ["N", 0.3632, 0.2111, 0.577], ["O", 0.5363, 0.4408, 0.4603], ["O", 0.0996, 0.8445, 0.9817], ["Ti", 0.6875, 0.7463, 0.4485], ["Ti", 0.5422, 0.8144, 0.2544], ["In", 0.0863, 0.2276, 0.0936], ["O", 0.0547, 0.9391, 0.4822], ["N", 0.7416, 0.0958, 0.334], ["N", 0.1383, 0.3697, 0.2014], ["N", 0.1946, 0.8486, 0.7656], ["In", 0.2823, 0.9886, 0.1986], ["O", 0.7868, 0.7753, 0.0057], ["O", 0.5638, 0.4582, 0.0294], ["N", 0.1976, 0.7094, 0.4711], ["Ti", 0.9178, 0.9168, 0.5598], ["Ti", 0.7365, 0.9215, 0.0269], ["In", 0.8098, 0.9344, 0.2891], ["Ti", 0.5091, 0.3414, 0.1495], ["O", 0.4829, 0.0728, 0.8042], ["Ti", 0.8517, 0.501, 0.5156], ["O", 0.8545, 0.0041, 0.1061], ["N", 0.6677, 0.1784, 0.6781], ["N", 0.5346, 0.1927, 0.097], ["O", 0.9421, 0.8291, 0.6877], ["In", 0.6709, 0.108, 0.5036], ["In", 0.4309, 0.5952, 0.0768], ["N", 0.6768, 0.6784, 0.3038], ["In", 0.829, 0.2427, 0.2673], ["O", 0.4533, 0.9543, 0.2567], ["N", 0.3273, 0.7148, 0.9722], ["In", 0.5586, 0.5458, 0.5995], ["N", 0.8505, 0.5413, 0.0711], ["O", 0.6635, 0.9154, 0.174], ["O", 0.3467, 0.4125, 0.0671], ["N", 0.6655, 0.3465, 0.2207], ["N", 0.1167, 0.3662, 0.9608], ["O", 0.8485, 0.055, 0.5697], ["O", 0.7953, 0.0098, 0.8924], ["O", 0.5433, 0.7286, 0.546], ["In", 0.7553, 0.3809, 0.0593], ["In", 0.0593, 0.7354, 0.8319], ["In", 0.6548, 0.0246, 0.786], ["In", 0.4002, 0.0485, 0.4783], ["N", 0.7384, 0.6149, 0.5706], ["O", 0.0574, 0.0822, 0.9781], ["In", 0.0953, 0.1094, 0.3898], ["Ti", 0.1989, 0.7152, 0.0688], ["O", 0.2307, 0.1416, 0.7944], ["In", 0.1763, 0.8507, 0.5908], ["O", 0.6755, 0.8608, 0.6984], ["In", 0.0918, 0.7378, 0.3266], ["O", 0.1019, 0.1608, 0.574], ["O", 0.7061, 0.3585, 0.8849], ["O", 0.627, 0.8792, 0.3933], ["In", 0.1896, 0.9887, 0.8864], ["Ti", 0.2868, 0.4383, 0.2147], ["O", 0.014, 0.5067, 0.5199], ["In", 0.5793, 0.0916, 0.2392], ["O", 0.1617, 0.6112, 0.7408], ["N", 0.8987, 0.2438, 0.7761], ["Ti", 0.363, 0.72, 0.4771], ["O", 0.5843, 0.4086, 0.7115], ["O", 0.4548, 0.8105, 0.7775], ["O", 0.0225, 0.5764, 0.2633], ["O", 0.5981, 0.9398, 0.9507], ["In", 0.8912, 0.1486, 0.9424], ["O", 0.1068, 0.0729, 0.205], ["O", 0.2604, 0.046, 0.3722], ["O", 0.4626, 0.5076, 0.2306], ["In", 0.0382, 0.486, 0.0853], ["In", 0.0202, 0.9321, 0.1145], ["In", 0.627, 0.4992, 0.3159], ["N", 0.8101, 0.3675, 0.5901], ["N", 0.896, 0.2633, 0.0905], ["O", 0.52, 0.1623, 0.4024], ["Ti", 0.7468, 0.3114, 0.7296], ["O", 0.3829, 0.3067, 0.2598], ["N", 0.3246, 0.0004, 0.0167], ["N", 0.972, 0.2492, 0.3902], ["O", 0.2447, 0.4357, 0.4212], ["In", 0.7919, 0.7226, 0.7029]]}, "structure_after_r2scan": {"lattice_angstrom": [[11.605, 0.185, 0.028], [0.185, 11.561, 0.156], [0.028, 0.156, 11.63]], "sites_fractional": [["N", 0.1891, 0.3767, 0.7], ["O", 0.8281, 0.8258, 0.465], ["Ti", 0.2207, 0.2207, 0.6609], ["In", 0.2809, 0.4094, 0.8837], ["In", 0.4886, 0.2316, 0.7094], ["O", 0.4179, 0.5352, 0.842], ["N", 0.9429, 0.8112, 0.2423], ["In", 0.1915, 0.5295, 0.5798], ["In", 0.4289, 0.1427, 0.963], ["O", 0.3635, 0.869, 0.5483], ["In", 0.8519, 0.6455, 0.2313], ["O", 0.5186, 0.7523, 0.1118], ["Ti", 0.7937, 0.6338, 0.9515], ["In", 0.4423, 0.8617, 0.9713], ["In", 0.9291, 0.2176, 0.5793], ["In", 0.0601, 0.4119, 0.3628], ["Ti", 0.5207, 0.8515, 0.6438], ["O", 0.6647, 0.6015, 0.8603], ["In", 0.4062, 0.3278, 0.4338], ["O", 0.8997, 0.6404, 0.8338], ["O", 0.432, 0.3047, 0.8662], ["O", 0.5402, 0.0009, 0.5891], ["Ti", 0.5673, 0.4714, 0.8667], ["In", 0.037, 0.3472, 0.802], ["O", 0.244, 0.5986, 0.1768], ["O", 0.1877, 0.8312, 0.193], ["O", 0.8208, 0.4819, 0.3621], ["In", 0.3195, 0.6924, 0.7897], ["O", 0.0946, 0.6299, 0.9908], ["O", 0.3756, 0.5979, 0.5924], ["O", 0.4295, 0.7335, 0.3392], ["N", 0.3645, 0.216, 0.5774], ["O", 0.5437, 0.4352, 0.4604], ["O", 0.0988, 0.8448, 0.9806], ["Ti", 0.6866, 0.7471, 0.4476], ["Ti", 0.5426, 0.8164, 0.2528], ["In", 0.0851, 0.2282, 0.092], ["O", 0.0493, 0.9398, 0.4797], ["N", 0.743, 0.094, 0.3366], ["N", 0.138, 0.3674, 0.1999], ["N", 0.1905, 0.8522, 0.7644], ["In", 0.2817, 0.9886, 0.1993], ["O", 0.7976, 0.7752, 0.0101], ["O", 0.5625, 0.4617, 0.027], ["N", 0.1972, 0.7092, 0.473], ["Ti", 0.9141, 0.9121, 0.5576], ["Ti", 0.7379, 0.921, 0.0273], ["In", 0.8141, 0.9348, 0.2881], ["Ti", 0.5055, 0.3412, 0.1465], ["O", 0.4855, 0.0765, 0.809], ["Ti", 0.8534, 0.4975, 0.5131], ["O", 0.8537, 0.0069, 0.1025], ["N", 0.6672, 0.1795, 0.6765], ["N", 0.5347, 0.194, 0.0948], ["O", 0.9406, 0.8176, 0.6829], ["In", 0.6706, 0.1077, 0.5054], ["In", 0.43, 0.5973, 0.0821], ["N", 0.6786, 0.6787, 0.3049], ["In", 0.8282, 0.2437, 0.2717], ["O", 0.4549, 0.9584, 0.2475], ["N", 0.3279, 0.7187, 0.9753], ["In", 0.5605, 0.5434, 0.5947], ["N", 0.8485, 0.5395, 0.0735], ["O", 0.6674, 0.9145, 0.1762], ["O", 0.3463, 0.4174, 0.0685], ["N", 0.6632, 0.3446, 0.2193], ["N", 0.1156, 0.368, 0.9578], ["O", 0.8477, 0.0525, 0.5755], ["O", 0.7943, 0.01, 0.8918], ["O", 0.5437, 0.7262, 0.5475], ["In", 0.7542, 0.3804, 0.0594], ["In", 0.0576, 0.7366, 0.8307], ["In", 0.6553, 0.0201, 0.7831], ["In", 0.3982, 0.0523, 0.4837], ["N", 0.741, 0.6134, 0.5667], ["O", 0.0578, 0.0829, 0.9797], ["In", 0.0952, 0.1085, 0.3906], ["Ti", 0.1966, 0.719, 0.0675], ["O", 0.2313, 0.1457, 0.7957], ["In", 0.1752, 0.8525, 0.5888], ["O", 0.6765, 0.8552, 0.6969], ["In", 0.0948, 0.732, 0.3243], ["O", 0.1055, 0.1579, 0.5759], ["O", 0.7049, 0.357, 0.8864], ["O", 0.6164, 0.8792, 0.3951], ["In", 0.1896, 0.99, 0.8853], ["Ti", 0.2814, 0.4371, 0.2177], ["O", 0.014, 0.5086, 0.5162], ["In", 0.581, 0.0933, 0.2411], ["O", 0.1675, 0.6134, 0.7426], ["N", 0.9001, 0.2387, 0.7794], ["Ti", 0.3636, 0.7209, 0.4765], ["O", 0.5868, 0.4111, 0.7142], ["O", 0.4555, 0.811, 0.7787], ["O", 0.0215, 0.5749, 0.2638], ["O", 0.6018, 0.9299, 0.9487], ["In", 0.8867, 0.1458, 0.9484], ["O", 0.1061, 0.0729, 0.2068], ["O", 0.2616, 0.0429, 0.375], ["O", 0.463, 0.5056, 0.234], ["In", 0.0373, 0.4868, 0.0828], ["In", 0.0225, 0.9342, 0.1152], ["In", 0.6294, 0.4977, 0.3127], ["N", 0.8144, 0.3678, 0.5966], ["N", 0.8958, 0.2606, 0.0936], ["O", 0.5189, 0.1604, 0.4031], ["Ti", 0.7475, 0.3075, 0.7326], ["O", 0.3831, 0.3043, 0.2588], ["N", 0.3232, 0.0034, 0.0165], ["N", 0.9702, 0.2488, 0.394], ["O", 0.2448, 0.4369, 0.4141], ["In", 0.7904, 0.7114, 0.704]]}, "notes_on_the_results": {"known_limit": "Against 12 measured cases on GaN and SiC, ten of this method's conduction edges were within about 0.8 eV, as often high as low. MgO's was about 3 eV too low, and that of an oxide of Al and Ti 1.5 eV too high. So a change in the barrier for electrons between insulators was no better than predicting none. "}, "run_times": ["r²SCAN and HSE06 on the channel's crystal in our DFT code (8 atoms): 8 s on 16 vCPUs (Intel Xeon).", "melt, quench and vibrations of the glass with PET-MAD, 6 runs (112 atoms): 2,014 to 2,406 s each on 4 vCPUs (AMD EPYC).", "r²SCAN relaxation of the glass in our DFT code, 6 runs (112 atoms): 240 to 973 s each on 16 vCPUs (AMD EPYC, Intel Xeon).", "levels of the glass in our DFT code, once with HSE06 and twice with dielectric-dependent PBE0, 6 runs (112 atoms): 362 to 804 s each on 16 vCPUs (AMD EPYC, Intel Xeon).", "melt and quench of the insulator on the channel with PET-MAD, 10 runs (293 atoms): 785 to 4,073 s each on 16 vCPUs (AMD EPYC, Intel Xeon).", "r²SCAN relaxation of the stack in our DFT code, 10 runs (389 atoms): 314 to 1,133 s each on 16 vCPUs (AMD EPYC, Intel Xeon)."]}